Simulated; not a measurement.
{"series": "X• + NH₃ → X–NH₂ + H (X is the site's own atom), at the dangling bond that H106 leaves in a stack of SiO₂ on Si(001) (model 3), and in stacks of the same bonding, by the channel's share of Ge", "what_changes": "the channel's share of Ge", "about": "These values are gathered from the members' own records, and the series may have further members that aren't given here. A pair of members is compared in the methods that have both. The methods disagree on it if two put it in opposite orders, each by more than any stated margin, and it's otherwise too close to tell if one is within that margin. Signs are counted likewise. A percentage is null where the mean size is within the margin. Agreement between methods doesn't show that they're right.", "quantities": [{"quantity": "the reverse barrier, in eV", "methods_and_checks": [{"for": ["25%: a dangling bond on Si, backed by two Si and one Ge (a centre of the Pb family), with Si₀.₇₅Ge₀.₂₅"], "about": "Plane-wave PAW DFT, with waves that fade out about a cutoff of 510 eV and end at 561, the one k-point (¼, ¼, ¼) and 0.01 eV of Gaussian smearing. A learned potential proposed each route, and r²SCAN and HSE06 each relaxed its ends and its elastic band, unless a member's note says otherwise. The other hybrids are single points on HSE06's path, and the other functionals on r²SCAN's. Each member has its own lowest route, so the partner atoms can differ, as well as what the series changes. A route has a start and an end. Each is this route's own local minimum, with the reactants or the products side by side, and their lowest form can lie well under it. A site alone was relaxed once from the clean stack's structure, with no search for lower forms. Against 10 measured activation energies of H₂'s reaction with dangling bonds and of the H's loss, with zero-point terms, HSE06 was 0.35 eV off on average (16% of their size). That missed our marks, but beat predicting no change between like cases. The others' mean misses were: HISS 0.36 eV (17%), r²SCAN 0.39 eV (18%). At the Si and Ge of a channel, its barriers counted from H₂ in the gas were on average 0.33 eV too low (21%), and its energies to free an H atom 0.48 eV too high (18%). Some of the measured barriers count from H₂ dissolved in the oxide, which could move that first error by 0.1 eV (6%) either way. Those are all in Si, SiGe, SiC or SiO₂, and no other material's, passivant's or step's energy was checked. On SiO₂ on strained Si₀.₇₅Ge₀.₂₅(001): The disorder of so small a cell leaves a built-in field of about 0.5 V/nm in the film, in HSE06, which shifts its levels with depth. The alloy's order has two planes of pure Si and two of half Ge in turn, which a trend with depth will follow. The three planes beside interface 2 have no Ge."}, {"for": ["50%: a dangling bond on Si, backed by two Si and one Ge (a centre of the Pb family), with Si₀.₅Ge₀.₅"], "about": "Plane-wave PAW DFT, with waves that fade out about a cutoff of 510 eV and end at 561, the one k-point (¼, ¼, ¼) and 0.01 eV of Gaussian smearing. A learned potential proposed each route, and r²SCAN and HSE06 each relaxed its ends and its elastic band, unless a member's note says otherwise. The other hybrids are single points on HSE06's path, and the other functionals on r²SCAN's. Each member has its own lowest route, so the partner atoms can differ, as well as what the series changes. A route has a start and an end. Each is this route's own local minimum, with the reactants or the products side by side, and their lowest form can lie well under it. A site alone was relaxed once from the clean stack's structure, with no search for lower forms. Against 10 measured activation energies of H₂'s reaction with dangling bonds and of the H's loss, with zero-point terms, HSE06 was 0.35 eV off on average (16% of their size). That missed our marks, but beat predicting no change between like cases. The others' mean misses were: HISS 0.36 eV (17%), r²SCAN 0.39 eV (18%). At the Si and Ge of a channel, its barriers counted from H₂ in the gas were on average 0.33 eV too low (21%), and its energies to free an H atom 0.48 eV too high (18%). Some of the measured barriers count from H₂ dissolved in the oxide, which could move that first error by 0.1 eV (6%) either way. Those are all in Si, SiGe, SiC or SiO₂, and no other material's, passivant's or step's energy was checked. On SiO₂ on strained Si₀.₅Ge₀.₅(001): The disorder of so small a cell leaves a built-in field of about 0.5 V/nm in the film, in HSE06, which shifts its levels with depth."}], "members": [{"member": "25%: a dangling bond on Si, backed by two Si and one Ge (a centre of the Pb family), with Si₀.₇₅Ge₀.₂₅", "note": "In HSE06 and r²SCAN the step between the relaxed ends differs from its name, as Si100–N209 is bonded at both ends. In HSE06 and r²SCAN the H that is given off ends bonded to Si90, and not as a free atom. In HSE06 and r²SCAN an atom over 5 Å away moves by over 0.4 Å between the ends, so the energies may include a change in the stack itself. In r²SCAN another route's end, with the products placed otherwise, lies 0.08 eV under this one's, so the barrier from there is that much higher.", "HSE06": 0.59, "HISS": 0.78, "LC-ωPBE": 0.81, "r²SCAN": 0.55, "r²SCAN+rVV10": 0.53, "RPBE": 0.4}, {"member": "50%: a dangling bond on Si, backed by two Si and one Ge (a centre of the Pb family), with Si₀.₅Ge₀.₅", "note": "In HSE06 and r²SCAN the step between the relaxed ends differs from its name, as Si100–N209 is bonded at both ends. In HSE06 and r²SCAN the H that is given off ends bonded to Si90, and not as a free atom. In HSE06 and r²SCAN an atom over 5 Å away moves by over 0.4 Å between the ends, so the energies may include a change in the stack itself. In r²SCAN another route's end, with the products placed otherwise, lies 0.08 eV under this one's, so the barrier from there is that much higher.", "HSE06": 0.61, "HISS": 0.8, "LC-ωPBE": 0.86, "r²SCAN": 0.58, "r²SCAN+rVV10": 0.56, "RPBE": 0.44}], "agreement": {"margin": 0.05, "all methods": {"on_each_member's_sign": {"agree": 2, "disagree": 0}, "on_each_pair's_order": {"agree": 0, "disagree": 0, "too_close_to_tell": 1}}, "HISS against HSE06": {"on_each_member's_sign": {"agree": 2, "disagree": 0}, "on_each_pair's_order": {"agree": 0, "disagree": 0, "too_close_to_tell": 1}, "mean_difference": 0.19, "mean_absolute_difference_as_percent_of_the_mean_size": 31.7, "mean_absolute_difference_in_changes_between_members_as_percent_of_their_mean_size": null}, "LC-ωPBE against HSE06": {"on_each_member's_sign": {"agree": 2, "disagree": 0}, "on_each_pair's_order": {"agree": 0, "disagree": 0, "too_close_to_tell": 1}, "mean_difference": 0.235, "mean_absolute_difference_as_percent_of_the_mean_size": 39.2, "mean_absolute_difference_in_changes_between_members_as_percent_of_their_mean_size": null}, "r²SCAN against HSE06": {"on_each_member's_sign": {"agree": 2, "disagree": 0}, "on_each_pair's_order": {"agree": 0, "disagree": 0, "too_close_to_tell": 1}, "mean_difference": -0.035, "mean_absolute_difference_as_percent_of_the_mean_size": 5.8, "mean_absolute_difference_in_changes_between_members_as_percent_of_their_mean_size": null}, "r²SCAN+rVV10 against HSE06": {"on_each_member's_sign": {"agree": 2, "disagree": 0}, "on_each_pair's_order": {"agree": 0, "disagree": 0, "too_close_to_tell": 1}, "mean_difference": -0.055, "mean_absolute_difference_as_percent_of_the_mean_size": 9.2, "mean_absolute_difference_in_changes_between_members_as_percent_of_their_mean_size": null}, "RPBE against HSE06": {"on_each_member's_sign": {"agree": 2, "disagree": 0}, "on_each_pair's_order": {"agree": 0, "disagree": 0, "too_close_to_tell": 1}, "mean_difference": -0.18, "mean_absolute_difference_as_percent_of_the_mean_size": 30.0, "mean_absolute_difference_in_changes_between_members_as_percent_of_their_mean_size": null}}}, {"quantity": "the top's height over the separated reactants, with the site neutral, any molecule in the gas and any carrier at the band edge of the material that each member names, in eV", "methods_and_checks": [{"for": ["25%: a dangling bond on Si, backed by two Si and one Ge (a centre of the Pb family), with Si₀.₇₅Ge₀.₂₅"], "about": "Plane-wave PAW DFT, with waves that fade out about a cutoff of 510 eV and end at 561, the one k-point (¼, ¼, ¼) and 0.01 eV of Gaussian smearing. A learned potential proposed each route, and r²SCAN and HSE06 each relaxed its ends and its elastic band, unless a member's note says otherwise. The other hybrids are single points on HSE06's path, and the other functionals on r²SCAN's. Each member has its own lowest route, so the partner atoms can differ, as well as what the series changes. A route has a start and an end. Each is this route's own local minimum, with the reactants or the products side by side, and their lowest form can lie well under it. A site alone was relaxed once from the clean stack's structure, with no search for lower forms. Against 10 measured activation energies of H₂'s reaction with dangling bonds and of the H's loss, with zero-point terms, HSE06 was 0.35 eV off on average (16% of their size). That missed our marks, but beat predicting no change between like cases. The others' mean misses were: HISS 0.36 eV (17%), r²SCAN 0.39 eV (18%). At the Si and Ge of a channel, its barriers counted from H₂ in the gas were on average 0.33 eV too low (21%), and its energies to free an H atom 0.48 eV too high (18%). Some of the measured barriers count from H₂ dissolved in the oxide, which could move that first error by 0.1 eV (6%) either way. Those are all in Si, SiGe, SiC or SiO₂, and no other material's, passivant's or step's energy was checked. On SiO₂ on strained Si₀.₇₅Ge₀.₂₅(001): The disorder of so small a cell leaves a built-in field of about 0.5 V/nm in the film, in HSE06, which shifts its levels with depth. The alloy's order has two planes of pure Si and two of half Ge in turn, which a trend with depth will follow. The three planes beside interface 2 have no Ge."}, {"for": ["50%: a dangling bond on Si, backed by two Si and one Ge (a centre of the Pb family), with Si₀.₅Ge₀.₅"], "about": "Plane-wave PAW DFT, with waves that fade out about a cutoff of 510 eV and end at 561, the one k-point (¼, ¼, ¼) and 0.01 eV of Gaussian smearing. A learned potential proposed each route, and r²SCAN and HSE06 each relaxed its ends and its elastic band, unless a member's note says otherwise. The other hybrids are single points on HSE06's path, and the other functionals on r²SCAN's. Each member has its own lowest route, so the partner atoms can differ, as well as what the series changes. A route has a start and an end. Each is this route's own local minimum, with the reactants or the products side by side, and their lowest form can lie well under it. A site alone was relaxed once from the clean stack's structure, with no search for lower forms. Against 10 measured activation energies of H₂'s reaction with dangling bonds and of the H's loss, with zero-point terms, HSE06 was 0.35 eV off on average (16% of their size). That missed our marks, but beat predicting no change between like cases. The others' mean misses were: HISS 0.36 eV (17%), r²SCAN 0.39 eV (18%). At the Si and Ge of a channel, its barriers counted from H₂ in the gas were on average 0.33 eV too low (21%), and its energies to free an H atom 0.48 eV too high (18%). Some of the measured barriers count from H₂ dissolved in the oxide, which could move that first error by 0.1 eV (6%) either way. Those are all in Si, SiGe, SiC or SiO₂, and no other material's, passivant's or step's energy was checked. On SiO₂ on strained Si₀.₅Ge₀.₅(001): The disorder of so small a cell leaves a built-in field of about 0.5 V/nm in the film, in HSE06, which shifts its levels with depth."}], "members": [{"member": "25%: a dangling bond on Si, backed by two Si and one Ge (a centre of the Pb family), with Si₀.₇₅Ge₀.₂₅", "note": "In HSE06 and r²SCAN the step between the relaxed ends differs from its name, as Si100–N209 is bonded at both ends. In HSE06 and r²SCAN the H that is given off ends bonded to Si90, and not as a free atom. In HSE06 and r²SCAN an atom over 5 Å away moves by over 0.4 Å between the ends, so the energies may include a change in the stack itself. In r²SCAN another route's end, with the products placed otherwise, lies 0.08 eV under this one's, so the barrier from there is that much higher.", "HSE06": 0.86, "HISS": 0.93, "LC-ωPBE": 0.96, "r²SCAN": 0.62, "r²SCAN+rVV10": 0.38, "RPBE": 1.22}, {"member": "50%: a dangling bond on Si, backed by two Si and one Ge (a centre of the Pb family), with Si₀.₅Ge₀.₅", "note": "In HSE06 and r²SCAN the step between the relaxed ends differs from its name, as Si100–N209 is bonded at both ends. In HSE06 and r²SCAN the H that is given off ends bonded to Si90, and not as a free atom. In HSE06 and r²SCAN an atom over 5 Å away moves by over 0.4 Å between the ends, so the energies may include a change in the stack itself. In r²SCAN another route's end, with the products placed otherwise, lies 0.08 eV under this one's, so the barrier from there is that much higher.", "HSE06": 0.82, "HISS": 0.9, "LC-ωPBE": 0.94, "r²SCAN": 0.58, "r²SCAN+rVV10": 0.34, "RPBE": 1.18}], "agreement": {"margin": 0.05, "all methods": {"on_each_member's_sign": {"agree": 2, "disagree": 0}, "on_each_pair's_order": {"agree": 0, "disagree": 0, "too_close_to_tell": 1}}, "HISS against HSE06": {"on_each_member's_sign": {"agree": 2, "disagree": 0}, "on_each_pair's_order": {"agree": 0, "disagree": 0, "too_close_to_tell": 1}, "mean_difference": 0.075, "mean_absolute_difference_as_percent_of_the_mean_size": 8.9, "mean_absolute_difference_in_changes_between_members_as_percent_of_their_mean_size": null}, "LC-ωPBE against HSE06": {"on_each_member's_sign": {"agree": 2, "disagree": 0}, "on_each_pair's_order": {"agree": 0, "disagree": 0, "too_close_to_tell": 1}, "mean_difference": 0.11, "mean_absolute_difference_as_percent_of_the_mean_size": 13.1, "mean_absolute_difference_in_changes_between_members_as_percent_of_their_mean_size": null}, "r²SCAN against HSE06": {"on_each_member's_sign": {"agree": 2, "disagree": 0}, "on_each_pair's_order": {"agree": 0, "disagree": 0, "too_close_to_tell": 1}, "mean_difference": -0.24, "mean_absolute_difference_as_percent_of_the_mean_size": 28.6, "mean_absolute_difference_in_changes_between_members_as_percent_of_their_mean_size": null}, "r²SCAN+rVV10 against HSE06": {"on_each_member's_sign": {"agree": 2, "disagree": 0}, "on_each_pair's_order": {"agree": 0, "disagree": 0, "too_close_to_tell": 1}, "mean_difference": -0.48, "mean_absolute_difference_as_percent_of_the_mean_size": 57.1, "mean_absolute_difference_in_changes_between_members_as_percent_of_their_mean_size": null}, "RPBE against HSE06": {"on_each_member's_sign": {"agree": 2, "disagree": 0}, "on_each_pair's_order": {"agree": 0, "disagree": 0, "too_close_to_tell": 1}, "mean_difference": 0.36, "mean_absolute_difference_as_percent_of_the_mean_size": 42.9, "mean_absolute_difference_in_changes_between_members_as_percent_of_their_mean_size": null}}}]}